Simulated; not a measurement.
{"formula": "Ba2Mn2Bi2O", "space_group": "P6_3/mmc", "property": "refractive index and optical absorption", "method": {"name": "r²SCAN+rVV10 by independent particles, moved to HSE06's gap, without excitons, local fields, phonons or spin–orbit coupling", "program": "dft", "known_error": "We have no test on magnets, and in our tests on 54 other crystals with direct gaps over 1.2 eV, it missed the refractive index measured below the gap by 3% on average."}, "notes": ["In a magnet one shift for all transitions is crude, and those within an ion's own shell, which colour many such crystals, are missing. Its magnetic order, with its orbitals, has less symmetry than the given structure, and so adds to any difference between polarisations. Domains, or warmth, would average that part out. If p, d or f levels of Bi form a band edge, spin–orbit coupling mixes them, which can brighten a weak or forbidden transition, though not one that parity forbids, and can shrink the spread between polarisations.", "Spin–orbit coupling, which is left out, narrows the band gap by an estimated 0.24 eV, and may move the onsets by as much.", "The onsets share the error of HSE06's gap. In our tests on 44 magnetic insulators of 3d metals, HSE06 missed the measured gap, mostly an edge of absorption, by 0.7 eV on average, and was usually too wide.", "The remaining notes are on the crystal's structure and ground state.", "Without spin–orbit coupling, the gap in r²SCAN+rVV10 of a compound of Pb, Bi or Po can be far wider than the real one, as it is in PbTe and Bi₂Te₃.", "With spin–orbit coupling a gap in r²SCAN+rVV10 is usually too narrow, so it needn't be nearer the real one than the gap without.", "r²SCAN+rVV10 can choose the wrong magnetic order, or give one to a crystal that really has none."], "caution": "Some of these results are doubtful; see the notes after them.", "structure": {"cell": {"a": 4.787, "c": 19.991}, "sites": [["Ba", "2a", 0, 0, 0], ["Ba", "2b", 0, 0, 0.25], ["Mn", "4f", "1/3", "2/3", 0.1522], ["Bi", "4f", "1/3", "2/3", 0.6137], ["O", "2c", "1/3", "2/3", 0.25]], "relaxed_in": "r²SCAN+rVV10", "starting_structure": "a measured one from the Crystallography Open Database"}, "values": {"refractive_index_at_long_wavelengths": 3.2, "electronic_permittivity": 10.2, "refractive_index_at_589_nm": 4.1, "refractive_index_at_589_nm_by_polarisation": {"across c": 4.44, "along c": 3.33}, "birefringence_at_long_wavelengths": 0.435, "birefringence_at_589_nm": 1.382, "abbe_number": null, "onset_of_direct_absorption_at_1_per_μm_eV": 1.53, "onset_above_band_gap_eV": 0.3, "onset_of_direct_absorption_at_10_per_μm_eV": 1.83, "direct_absorption_at_589_nm_per_μm": 26, "efficiency_of_an_ideal_solar_cell_0.5_μm_thick_by_direct_absorption_percent": 23.8}, "ground_state": {"method": "r²SCAN+rVV10", "program": "dft", "energy_above_hull_meV_per_atom": 0, "magnetic_order": "antiferromagnetic"}, "notes_on_the_results": {"notes": ["Every transition is moved up by 0.24 eV, which makes the least direct gap 1.49 eV, as in HSE06. The band gap in HSE06 is 1.24 eV, and without phonons nothing is absorbed between the two.", "The transition across r²SCAN+rVV10's least direct gap is forbidden or nearly so: its Kane energy 2|p|²/m is under 0.01 eV. The first transition at that point whose mean Kane energy is 1 eV or more lies 0.13 eV higher.", "Some polarisation reaches 1 per μm at 1.51 eV, and at 1.67 eV all of them do, a spread of 0.16 eV. By axis, it is first reached at 1.53 eV across c and 1.66 eV along c.", "Up to 8 eV, the mean ε₂, smoothed, has peaks of 14 at 2.7 eV and 9.5 at 4.5 eV.", "Light of 589 nm lies above the direct gap, so the index there is the real part of a complex one, which we haven't tested and which can change fast with the wavelength. The mean index doesn't rise from 656 nm to 486, where it is 4.24 and 3.82, so it has no Abbe number.", "Sunlight (AM1.5G) offers 38.1 mA/cm² above the band gap of 1.24 eV, of which a film 500 nm thick on a mirror, with no reflection at its front, absorbs 27.7 by direct transitions. With only the radiative loss of a perfect absorber with that gap, a film's efficiency would be 23.8%.", "The order of its spins splits polarisations that the given structure makes alike, so the spread of the onsets is unsure, and the birefringence may owe something to that order.", "The remaining notes are on the crystal's structure and ground state.", "In its magnetic order, a distortion strains the crystal by up to 0.4% and shifts atoms by up to 0.02 Å, which is averaged out in the structure that is given.", "The ground state's band edges weren't searched for again with spin–orbit coupling, so its gap with that may be too wide."]}, "run_times": {"this_property": ["HSE06 single point with band energies (28 atoms, 8 k-points, bands at 6 k-points, spin-polarised): 75 s on 32 vCPUs (AMD EPYC).", "PBEsol+U single point (28 atoms, 6 k-points, spin-polarised): 16 s on 4 vCPUs (AMD EPYC).", "HSE06 single point (28 atoms, 8 k-points, spin-polarised): 4.7 min on 32 vCPUs (AMD EPYC).", "r²SCAN+rVV10 single point with independent-particle optics, 2 runs (28 atoms, 48 k-points, spin-polarised): 1.8 min (1 k-point for the optics, 123 empty bands) and 52 min (220 empty bands) on 16 vCPUs (AMD EPYC).", "Together these used 18 vCPU-hours."]}}